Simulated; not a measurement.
{"formula": "BaIr4Se8", "space_group": "C2/m", "property": "Mössbauer parameters", "of": {"nucleus": "193Ir"}, "method": {"name": "r²SCAN", "program": "dft", "known_error": "These runs use's own PAW data, which differ from the ground state's."}, "notes": ["Spin–orbit coupling is left out, which can move the gradients at and beside Ir. In our tests it moved some heavy elements' by next to nothing, and Bi's in Bi₂Se₃ by over half."], "values": {"sites": {"Ir1": {"isomer_shift_mm_per_s": -0.69, "quadrupole_splitting_mm_per_s": 0.87, "Vzz_1e21_V_per_m2": 5.32, "asymmetry": 0.59, "Vzz_axis": "at 86° to its shortest bond (to Se)"}, "Ir2": {"isomer_shift_mm_per_s": -0.74, "quadrupole_splitting_mm_per_s": 1.44, "Vzz_1e21_V_per_m2": 8.49, "asymmetry": 0.8, "Vzz_axis": "at 87° to its shortest bond (to Se)"}}, "mean_isomer_shift_mm_per_s": -0.72}, "structure": {"cell": {"a": 16.099, "b": 3.817, "c": 11.593, "beta": 128.46}, "sites": [["Ba", "2a", 0, 0, 0], ["Ir", "4i", 0.1333, 0, 0.4651], ["Ir", "4i", 0.3343, 0, 0.1792], ["Se", "4i", 0.0477, 0, 0.7639], ["Se", "4i", 0.2966, 0, 0.932], ["Se", "4i", 0.3341, 0, 0.6503], ["Se", "4i", 0.3936, 0, 0.4283]], "relaxed_in": "r²SCAN", "starting_structure": "a calculated one from the Alexandria database"}, "ground_state": {"method": "r²SCAN", "program": "dft", "energy_above_hull_meV_per_atom": 0, "magnetic_order": "none"}, "notes_on_the_results": {"notes": ["The parameters are for atoms at rest. Velocities are for the γ ray of 73 keV. The splitting has the sign of eQVzz, for the ground level's tabulated quadrupole moment Q of +751 mb (Stone, IAEA, INDC(NDS)-0833, 2021). A site's number counts its element's sites in the structure's order.", "By Löwdin's projections in the DFT code, Ir1's d orbitals hold 7.91 electrons, and dxy + dx²−y² − (dxz + dyz)/2 − dz² is −0.06, with z along the axis of Vzz; Ir2's d orbitals hold 7.94 electrons, and dxy + dx²−y² − (dxz + dyz)/2 − dz² is −0.03, with z along the axis of Vzz. These counts move charge from anions to cations, so they compare only between sites with like neighbours, and to about 0.03 electron. A positive imbalance makes Vzz more positive, but uneven p orbitals, which aren't counted, often outweigh it.", "The isomer shift is against Ir metal, from the density at the nucleus by a straight line that is fitted to the measured shifts of 7 sites. So few sites make the known error itself unsure, and five of them are complex ions, which we calculated in salts of our own choice.", "The remaining notes are on the crystal's structure and ground state.", "At its size, the gap in r²SCAN is typically 20 to 40% too narrow, by our tests, and can be under half the real one."]}, "run_times": {"this_property": ["r²SCAN single point with electric field gradients (13 atoms, 144 k-points): 33 s on 4 vCPUs (Intel Xeon).", "r²SCAN single point (13 atoms, 144 k-points): 37 s on 4 vCPUs (AMD EPYC).", "Together these used 4.7 vCPU-minutes."]}}